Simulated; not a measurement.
{"formula": "Pa3SiN6", "space_group": "Cmc2_1", "property": "relaxed structure and formation energy", "method": {"name": "r²SCAN", "program": "dft", "known_error": "On compounds of Pa to Cm in our tests, with or without rVV10, it missed over 50 measured formation enthalpies by 0.07 to 0.08 eV per atom and 147 volumes by 2.2% on average. Its competing phases and elements may have used any of our builds. Put on one zero, their energies agreed within 0.13 meV per atom in nine of ten, but about one magnetic run in fifty ended in another state."}, "notes": ["A learned potential took the relaxation's first steps, and DFT finished it. No distortion of lower symmetry was looked for, except any that an order of spins or orbitals brings, so the crystal may be unstable against one.", "The values with spin–orbit coupling rest on a further run, with no atom moved and the spins started along c. All the others leave it out. With Pa to Cm we haven't tested the coupling's effect on the formation energy against measurement, and it can differ much between functionals and between programs.", "The hull is built from a list of measured and predicted phases of these elements, in the same method. Most of those were relaxed by a learned potential and then loosely by DFT, which in a few left the potential's cell as it was.", "In our tests the cohesive energies of Th to Cm missed by up to 1 eV per atom.", "A label such as Pa1 counts that element's sites, in the structure's order.", "The formation energy is relative to tetragonal Pa, diamond Si and N₂ molecules.", "Our list of phases has no other structure of this formula, so none was compared.", "Few compounds of Pa have been made, so a missing competing phase is likelier than usual.", "Protactinium has no stable isotope, so this crystal is radioactive.", "Its two gaps alone don't show whether spin–orbit coupling has inverted the bands.", "r²SCAN can choose the wrong magnetic order, or give one to a crystal that really has none."], "caution": "Some of these results are doubtful; see the notes after them.", "structure": {"cell": {"a": 8.96, "b": 11.314, "c": 5.374}, "sites": [["Pa", "4a", 0, 0.107, 0], ["Pa", "8b", 0.1894, 0.3919, 0.033], ["Si", "4a", 0, 0.3047, 0.5805], ["N", "4a", 0, 0.2822, 0.2584], ["N", "4a", 0, 0.4509, 0.6867], ["N", "8b", 0.1496, 0.2371, 0.7415], ["N", "8b", 0.1579, 0.0122, 0.2703]], "relaxed_in": "r²SCAN", "before_relaxation": {"source": "a calculated one from the Alexandria database", "space_group": "Cmc2_1", "cell": {"a": 9.018, "b": 11.339, "c": 5.375}, "sites": [["Pa", "4a", 0, 0.107, 0], ["Pa", "8b", 0.1902, 0.3922, 0.034], ["Si", "4a", 0, 0.3053, 0.5823], ["N", "4a", 0, 0.2847, 0.2565], ["N", "4a", 0, 0.451, 0.6979], ["N", "8b", 0.1501, 0.2365, 0.7415], ["N", "8b", 0.1577, 0.0125, 0.2705]]}}, "values": {"formation_energy_eV_per_atom": -1.735, "energy_above_hull_meV_per_atom": 70, "cohesive_energy_eV_per_atom": 6.99, "band_gap_eV": 0.14, "gap_is_direct": false, "least_direct_gap_eV": 0.24, "density_g_per_cm3": 9.82, "volume_Å3_per_atom": 13.62, "magnetic_order": "ferromagnetic", "kind_of_order_is_decided_in_this_method": true, "net_moment_μB_per_formula_unit": 1.0, "formation_energy_with_spin_orbit_eV_per_atom": -1.757, "band_gap_with_spin_orbit_eV": 0.07, "dimensions_of_bonding": 3, "is_polar": true, "nearest_neighbours_Å": {"Si–N": 1.75, "Pa–N": 2.25}, "neighbours": {"Pa1": "7 N at 2.29 to 2.43 Å, 1 Si at 3.18 Å and 8 Pa at 3.62 to 3.75 Å", "Pa2": "7 N at 2.25 to 2.61 Å, 1 Si at 3.13 Å and 6 Pa at 3.39 to 3.75 Å [2 more Si at 3.54 to 3.57 Å]", "Si": "4 N (2 at 1.75 and 2 at 1.77 Å) and 3 Pa (2 at 3.13 and 1 at 3.18 Å) [SiN₄ tetrahedron, angles 99 to 117°]", "N1 and N3": "1 Si at 1.75 to 1.77 Å and 3 Pa at 2.34 to 2.43 Å", "N2": "1 Si at 1.75 Å and 4 Pa (2 at 2.59 and 2 at 2.61 Å)", "N4": "4 Pa (1 at 2.25, 1 at 2.29 and 2 at 2.31 Å)"}, "lowest_mixture_of_other_formulas": [{"formula": "Pa16N25", "space_group": "R3", "share_of_atoms": 0.766, "formation_energy_eV_per_atom": -1.964, "structure_is_by_analogy": true}, {"formula": "Si3N4", "space_group": "P6_3/m", "share_of_atoms": 0.231, "formation_energy_eV_per_atom": -1.283, "structure_is_from": "the Materials Project"}, {"formula": "PaSiN", "space_group": "Cmcm", "share_of_atoms": 0.003, "formation_energy_eV_per_atom": -1.341, "structure_is_from": "Alexandria"}], "energy_above_that_mixture_meV_per_atom": 70}, "notes_on_the_results": {"notes": ["Through its 7 N, Pa1 shares edges with 8 Pa and 1 Si, and corners with 2 Pa and 1 Si. Through its 7 N, Pa2 shares a face with 1 Pa, edges with 5 Pa and 1 Si, and corners with 5 Pa and 3 Si. Through its 4 N, Si shares edges with 3 Pa, and corners with 7 Pa.", "The band gap is indirect, from a point near k = (0.59, 0, 0) to a point near k = (0, 1, 0.39). Both edges of the gap belong to the majority spin. The least direct gap within one spin lies at a point near k = (0.64, 0.21, 0). Here k is in the reciprocal axes of the conventional cell.", "In r²SCAN, a gap as narrow as this crystal's is often half the real one, or less."]}, "run_times": {"relaxation_and_ground_state": ["The learned potential PET-MAD, first guess at the structure, which DFT may not use (20 atoms): 15 s on 4 vCPUs (AMD EPYC).", "r²SCAN single point, 8 runs (20 atoms): from 20 s (48 k-points, light settings) to 3.3 min (48 k-points, spin-polarised, light settings) on 4 vCPUs (Intel Xeon), summing to 10 min.", "r²SCAN single point, 14 runs (spin-polarised): from 10 s (20 atoms, 48 k-points, light settings) to 2.7 min (20 atoms, 175 k-points) on 16 vCPUs, summing to 12 min.", "r²SCAN relaxation (20 atoms, 144 k-points, spin-polarised, 8 steps): 78 s on 16 vCPUs (Intel Xeon).", "r²SCAN single point with band energies, 4 runs (20 atoms, spin-polarised): from 21 s (48 k-points, bands at 19 k-points) to 2.8 min (192 k-points, bands at 6 k-points) on 16 vCPUs, summing to 5.5 min.", "r²SCAN+SOC single point with band energies, 2 runs (20 atoms, 48 k-points): 42 s (with a search for the band edges over many further k-points) and 53 s (bands at 19 k-points) on 16 vCPUs (Intel Xeon).", "Together these used 6.0 vCPU-hours."]}}